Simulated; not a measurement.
{"formula": "NpO3", "space_group": "I4/mcm", "property": "effective masses", "method": {"name": "r²SCAN without spin–orbit coupling or phonons, as the bare bands' conductivity masses, averaged over each edge's carriers at 300 K", "program": "The DFT code and BoltzTraP2 26.3.1"}, "notes": ["A carrier's mass is the harmonic mean over directions.", "The distance to the next band is the least at one k-point, among the states within 0.1 eV of the edge.", "The moments are held in their order, which a real crystal may have lost at 300 K. Another order, even of nearly the same energy, can halve or double a heavy mass.", "Values are capped at 50 mₑ. A heavier mass is only rough, and the interpolation's noise can make it far too light.", "In reality an actinide's 5f bands are much changed by spin–orbit coupling and by correlation, which are left out, so the figures for any edge that is made of them are only a rough guide.", "Coordinates of k are in the reciprocal axes of the conventional cell.", "The remaining notes are on the crystal's structure and ground state.", "A partly filled 5f shell has several states in r²SCAN, and a calculation can end in one that is up to 0.1 eV per atom above the lowest, with another gap and another ranking of the magnetic orders.", "The ground state's moments on neptunium are the spins alone, without the orbital moments that spin–orbit coupling brings. The real moments on neptunium, and their order, may be quite different, or they may vanish.", "r²SCAN puts the filled 5f levels of neptunium too high and the empty ones too low, so the real gap may be much wider than r²SCAN's, as it was by 1.5 to 2 eV in our tests of three dioxides.", "With spin–orbit coupling a gap in r²SCAN is usually too narrow, so it needn't be nearer the real one than the gap without.", "r²SCAN can choose the wrong magnetic order, or give one to a crystal that really has none."], "caution": "Some of these results are doubtful; see the notes after them.", "values": {"electron_mass_mₑ": 2.0, "electron_masses_by_direction_mₑ": {"in the ab plane": 4.2, "along c": 0.98}, "electron_density_of_states_mass_mₑ": 3.6, "effective_density_of_conduction_states_at_300_K_per_cm3": 1.7e+20, "conduction_bottom_at": "zone-boundary point k = (0.5, 0.5, 0)", "distance_to_the_next_conduction_band_of_its_spin_eV": 0.11, "hole_mass_mₑ": "over 50", "hole_masses_by_direction_mₑ": {"in the ab plane": "over 50", "along c": "over 50"}, "hole_density_of_states_mass_mₑ": "over 50", "valence_top_at": "zone-boundary point k = (0, 0, 1)", "distance_to_the_next_valence_band_of_its_spin_eV": 0.52}, "structure": {"cell": {"a": 5.9, "c": 8.241}, "sites": [["Np", "4d", 0, 0.5, 0], ["O", "4b", 0, 0.5, 0.25], ["O", "8h", 0.2236, 0.7236, 0]], "relaxed_in": "r²SCAN", "starting_structure": "a guess, made by putting other elements into another crystal's structure, and relaxing or resizing it with learned potentials"}, "ground_state": {"method": "r²SCAN", "program": "dft", "energy_above_hull_meV_per_atom": 0, "magnetic_order": "antiferromagnetic"}, "notes_on_the_results": {"notes": ["The conduction band comes within 0.02 eV of its bottom at the zone-boundary point k = (0.5, 0.5, 0) too.", "The valence band comes within 0.02 eV of its top at the zone-boundary point k = (0.5, 0.5, 0) too.", "Holes, whose edge lies at the zone-boundary point k = (0, 0, 1): 2200 mₑ in the ab plane and 2100 along c, with a harmonic mean of 2200. Their band comes within 0.02 eV of that edge at the zone-boundary point k = (0.5, 0.5, 0), where the gap counts as direct. Their density-of-states mass, with all bands and valleys, is 62 mₑ. At the edge's own wavevector, the next band of its spin lies 1.16 eV lower. Among the states within 0.1 eV of the edge, that vertical distance falls to about 0.52 eV.", "HSE06 puts the valence top at Γ, so the holes' masses may differ from these.", "The gap of these bands, 1.51 eV, is well under HSE06's, 3.36, so their edges may be other states than the real ones, or have other shapes."], "on_the_method": {"known_error": "We have no test on magnets or on bands as narrow as its holes', whose masses depend strongly on the functional, and whose real carriers often hop as small polarons."}}, "run_times": {"this_property": ["r²SCAN single point with band energies, 5 runs (8 atoms, 7×7×7 k-mesh, spin-polarised): from 11 s (bands at 64 k-points) to 38 s (bands at 320 k-points) on 16 vCPUs, summing to 1.9 min.", "r²SCAN single point with band energies (8 atoms, 7×7×7 k-mesh, bands at 1 k-point, spin-polarised): 73 s on 4 vCPUs (Intel Xeon).", "BoltzTraP2, band interpolation and Boltzmann transport (8 atoms, 12 bands, 567 irreducible k-points): 14 s on 4 vCPUs (AMD EPYC).", "Together these used 37 vCPU-minutes."]}}